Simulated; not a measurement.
{"material": "amorphous As₁₆Ge₁₅Te₆₉", "family": "infrared chalcogenide glasses", "design": {"base": "Te", "second": "Ge", "second_percent": 15, "third": "As", "third_percent": 16, "fourth": null, "fourth_percent": 0}, "nominal_atomic_percent": {"As": 16.0, "Ge": 15.0, "Te": 69.0}, "method": "One cell of this glass, which learned potentials quenched from the melt and DFT then relaxed. One cell's values scatter about the glass's. The melts were cooled under a load, which was chosen to bring six trial glasses near their measured densities. So fast a quench leaves more disorder than a real glass has, and the composition may really crystallise or unmix. VASP then calculated the cells in r²SCAN+rVV10 at one k-point, without spin. A cell counts as relaxed if no force is over 0.15 eV/Å. A learned potential proposes how the ions follow a strain or a field, and directions in which it slides are pinned. That can leave one cell's modulus a fifth too high. The moduli are Voigt's averages, an upper bound. Neighbours are counted within 0.4 Å of the sum of their covalent radii but not across four-membered rings, and their means are over the atoms. The mean bond length averages each kind of bond's median. The formation energy is from the elements' crystals and molecules, whose runs had their own cutoff and k-meshes, with no correction. The electrons' responses are plain r²SCAN's. The spectrum is of independent electrons on a finer mesh, with the empty bands raised by HSE06's shift. Tauc's line is fitted where α is 100,000 to 400,000 per cm. The index is at 1550 nm, from that spectrum alone. The index leaves out the defects' absorption, below the Tauc gap or under 0.25 eV in r²SCAN. A nearly gapless cell's index can be a fifth from the others'.", "check_against_measurements": {"summary": "Against measurements on chalcogenide films and glasses, this method's mean error, and its root-mean-square error in a change, were: density 3% low and 4% (32 cases, and 1 with no value); Young's modulus 14% low and 20% (32 cases); index 7% high and 11% (18 cases); dielectric constant κ 4% high and 24% (8 cases, and 2 with no value); Tauc gap 22% low and 29% (27 cases). Over amorphous materials of all sorts, they were 1% high and 2% for 50 bond lengths, and 1% high and 13% for 53 coordination numbers. Between like materials the Tauc gap did no better than predicting no change. There were too few cases to judge dielectric constant κ. No formation energy or thermal conductivity was compared.", "properties": {"density": {"bar": "met", "least_change_taken_as_resolved": "10%"}, "Young's modulus": {"bar": "missed, with an error in a change of 20%, against a bar of 13% and 44% for predicting no change", "least_change_taken_as_resolved": "22%"}, "refractive index": {"bar": "missed, with an error in a change of 11%, against a bar of 3.5% and 22% for predicting no change", "least_change_taken_as_resolved": "13%"}, "mean bond length": {"bar": "missed, with an error in a change of 2.7% among films, against a bar of 2% and 22% for predicting no change", "least_change_taken_as_resolved": "4%"}, "mean coordination number": {"bar": "missed, with an error in a change of 13% (15% among films), against a bar of 10% and 69% for predicting no change", "least_change_taken_as_resolved": "17%"}}, "failed": {"Tauc gap, between like materials": "an error in a change of 29%, against a bar of 9% and 24% for predicting no change"}}, "atoms_in_the_cell": {"As": 16, "Ge": 15, "Te": 69}, "density_g_per_cm3": 5.348, "youngs_modulus_gpa": 17.607, "mean_coordination": 2.48, "mean_bond_length_angstrom": 2.675, "formation_energy_ev_per_atom": 0.09, "refractive_index": 4.128, "tauc_gap_ev": 0.761, "bulk_modulus_gpa": 14.891, "shear_modulus_gpa": 6.757, "hse06_gap_between_levels_at_gamma_ev": 0.959, "failures": ["It gave no response to a field. The electrons didn't reach self-consistency."], "structure_from_the_learned_potential": {"cubic_cell_side_angstrom": 14.938, "positions_angstrom": {"As": [[0.718, 10.624, 13.194], [3.043, 12.811, 4.503], [0.856, 13.401, 5.483], [5.642, 6.45, 8.311], [7.003, 6.42, 10.364], [12.686, 1.565, 12.844], [5.123, 7.07, 4.911], [10.721, 5.228, 6.218], [11.594, 1.549, 0.144], [4.984, 3.636, 2.147], [11.12, 5.415, 3.819], [9.318, 8.386, 5.778], [9.187, 3.927, 11.885], [14.141, 4.995, 11.809], [2.536, 13.813, 13.929], [2.911, 9.062, 8.191]], "Ge": [[9.964, 0.546, 10.577], [10.335, 1.394, 3.849], [11.693, 10.94, 11.462], [2.95, 2.97, 0.987], [5.06, 5.765, 0.801], [0.358, 6.773, 8.965], [0.375, 12.681, 14.515], [12.278, 7.914, 13.515], [3.738, 7.202, 9.6], [1.977, 6.07, 3.258], [6.311, 8.811, 7.966], [1.241, 0.513, 8.062], [9.886, 10.673, 4.91], [0.835, 10.13, 2.411], [7.091, 2.898, 8.527]], "Te": [[6.1, 1.127, 0.079], [4.841, 10.428, 9.419], [4.555, 13.055, 6.618], [13.11, 5.495, 9.383], [12.0, 4.249, 13.222], [0.68, 9.327, 9.556], [9.008, 7.222, 3.36], [0.535, 7.168, 6.414], [0.298, 2.147, 13.26], [3.696, 4.211, 4.299], [6.2, 9.488, 5.454], [7.482, 0.281, 9.313], [4.643, 2.675, 7.501], [2.77, 11.881, 12.078], [8.847, 12.532, 6.479], [3.163, 1.535, 9.581], [8.736, 9.11, 8.846], [11.831, 14.703, 7.465], [12.774, 0.391, 3.826], [3.458, 6.141, 13.631], [13.762, 1.94, 1.77], [8.217, 8.157, 14.151], [9.729, 1.948, 6.289], [2.232, 9.592, 0.213], [12.094, 8.855, 9.961], [1.913, 0.701, 1.841], [4.017, 2.318, 13.615], [11.907, 10.422, 14.04], [10.361, 3.244, 9.665], [7.715, 10.983, 12.205], [13.647, 12.499, 10.768], [10.82, 13.978, 0.606], [4.489, 8.191, 11.936], [9.783, 3.555, 2.538], [5.501, 14.489, 11.265], [2.143, 5.222, 9.98], [12.63, 3.479, 5.773], [14.403, 12.32, 2.002], [13.154, 13.679, 13.312], [6.051, 9.724, 14.729], [10.601, 7.287, 11.668], [1.183, 4.842, 1.001], [1.262, 0.047, 11.763], [12.274, 11.824, 7.784], [9.623, 12.304, 10.621], [3.642, 12.052, 1.021], [13.768, 1.132, 8.962], [4.643, 14.727, 2.137], [11.702, 6.442, 0.614], [6.635, 11.316, 2.121], [9.421, 10.949, 2.359], [2.357, 10.25, 4.532], [11.909, 8.821, 2.216], [14.709, 7.35, 12.81], [9.14, 6.279, 8.779], [7.579, 5.605, 0.172], [6.814, 13.552, 4.9], [11.838, 7.652, 6.202], [6.483, 3.91, 11.004], [6.908, 13.42, 13.383], [7.143, 5.451, 4.5], [8.774, 14.812, 2.371], [1.471, 12.838, 8.02], [0.349, 4.579, 5.525], [12.473, 11.152, 5.073], [14.48, 7.948, 3.001], [9.055, 1.552, 13.008], [4.325, 7.715, 2.434], [1.533, 1.036, 5.535]]}}, "structure_relaxed_by_dft": {"cubic_cell_side_angstrom": 15.102, "positions_angstrom": {"As": [[0.709, 10.673, 13.499], [3.197, 12.895, 4.514], [0.971, 13.511, 5.471], [5.734, 6.569, 8.418], [7.167, 6.521, 10.428], [12.805, 1.673, 12.972], [5.164, 7.213, 4.937], [10.65, 5.214, 6.054], [11.646, 1.601, 0.101], [5.185, 3.654, 2.149], [10.983, 5.481, 3.616], [9.41, 8.384, 5.874], [9.143, 3.932, 11.978], [14.349, 5.088, 11.963], [2.636, 13.874, 14.041], [2.944, 9.061, 8.359]], "Ge": [[9.733, 0.694, 10.346], [10.378, 1.443, 3.933], [11.935, 10.996, 11.796], [3.171, 2.994, 0.929], [5.241, 5.806, 0.782], [0.424, 6.857, 9.092], [0.455, 12.804, 14.738], [12.47, 7.973, 13.777], [3.838, 7.284, 9.825], [2.117, 6.134, 3.238], [6.397, 8.928, 8.042], [1.187, 0.544, 8.135], [10.003, 10.703, 5.055], [0.916, 10.241, 2.544], [6.99, 3.035, 8.387]], "Te": [[6.251, 1.081, 15.089], [4.888, 10.565, 9.465], [4.664, 13.336, 6.61], [13.324, 5.601, 9.554], [12.117, 4.305, 13.2], [0.751, 9.416, 9.748], [9.043, 7.316, 3.345], [0.609, 7.155, 6.53], [0.282, 2.227, 13.272], [3.793, 4.247, 4.268], [6.297, 9.578, 5.488], [7.216, 0.365, 9.121], [4.43, 2.961, 7.567], [2.736, 11.862, 12.271], [8.955, 12.589, 6.608], [3.071, 1.661, 9.642], [8.863, 9.178, 8.846], [12.053, 14.781, 7.61], [12.819, 0.449, 3.805], [3.469, 6.322, 13.935], [13.775, 1.926, 1.71], [8.287, 8.392, 14.336], [9.758, 1.877, 6.402], [2.333, 9.749, 0.33], [12.354, 8.934, 10.263], [2.163, 0.708, 1.78], [4.207, 2.322, 13.71], [12.209, 10.493, 14.364], [10.359, 3.355, 9.727], [7.677, 11.272, 11.477], [13.791, 12.689, 11.097], [10.894, 14.189, 0.588], [4.673, 8.202, 12.152], [9.663, 3.503, 2.506], [5.313, 14.79, 11.143], [2.182, 5.345, 10.242], [12.593, 3.503, 6.345], [14.703, 12.454, 2.104], [13.415, 13.858, 13.592], [6.21, 9.983, 14.995], [10.777, 7.383, 11.909], [1.357, 4.835, 0.985], [1.343, 0.036, 11.956], [12.164, 11.926, 8.01], [10.027, 12.618, 10.979], [3.817, 12.188, 1.084], [13.921, 1.037, 9.166], [4.784, 14.907, 2.162], [11.926, 6.466, 0.725], [6.747, 11.463, 2.287], [9.551, 11.036, 2.491], [2.426, 10.338, 4.672], [12.133, 8.819, 2.284], [14.906, 7.412, 13.077], [9.371, 6.339, 8.941], [7.755, 5.731, 0.094], [6.971, 13.725, 5.004], [11.893, 7.54, 6.265], [6.564, 4.0, 10.996], [6.728, 13.384, 13.082], [7.088, 5.534, 4.383], [8.881, 14.97, 2.418], [1.471, 13.042, 8.029], [0.086, 4.584, 5.686], [12.605, 11.03, 5.404], [14.723, 8.03, 3.089], [9.024, 1.482, 12.901], [4.33, 7.738, 2.441], [1.403, 1.045, 5.604]]}}, "run_times": ["melt and quench on a learned NEP in LAMMPS, and an anneal on PET-MAD-S 1.6, 6 runs (100 atoms): 1,087 to 1,128 s each on 4 vCPUs (AMD EPYC).", "r²SCAN+rVV10 relaxation in VASP, 6 runs (100 atoms): 748 to 6,230 s each on 16 vCPUs (AMD EPYC, Intel Xeon).", "r²SCAN response to a field in VASP, 2 runs (100 atoms): 1,958 to 3,126 s each on 16 vCPUs (AMD EPYC, Intel Xeon).", "r²SCAN+rVV10 force constants in VASP, 2 runs (100 atoms): 816 to 864 s each on 16 vCPUs (Intel Xeon).", "r²SCAN+rVV10 elastic constants in VASP, 6 runs (100 atoms): 903 to 4,911 s each on 16 vCPUs (AMD EPYC, Intel Xeon).", "HSE06 levels in VASP, 4 runs (100 atoms): 171 to 298 s each on 16 vCPUs (AMD EPYC, Intel Xeon).", "r²SCAN optical spectrum in VASP, 4 runs (100 atoms): 471 to 770 s each on 16 vCPUs (AMD EPYC).", "r²SCAN response to a field in VASP, with no result, 2 runs: 154 to 8,728 s each on 16 vCPUs (AMD EPYC, Intel Xeon)."]}